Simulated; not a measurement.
{"formula": "Ca2PtSnO6", "space_group": "P2_1/c", "property": "orbital make-up of the electronic states", "method": {"name": "r²SCAN, with Löwdin's projections of the states", "program": "our DFT code", "known_error": "In our tests on 61 crystals, our DFT code and VASP agreed within 0.05 eV on a centre and 1 point on a share nine times in ten, but another choice of orbitals often changes a share by 10 to 60% of itself, and typically moves a centre by 0.1 eV, or by 0.3 for an early metal's d and 0.7 for a metal's p."}, "notes": ["Our DFT code projects the states on free atoms' orbitals, made orthogonal by Löwdin's method, and our own script averages over energy, so counts and shares are approximate.", "A shell's centre is the mean energy of the middle 80% of its filled states, over all its element's atoms, and its marks are the means around their 10% and 90% points. Its count includes its share of the bonds, so a formally empty shell has one too.", "What a shell has below the lowest energy that is counted, as in the 2s bands of N, O and F, is left out, so its count can be short.", "Energies are from the valence-band top, and states are counted down to −12 eV, or −17 for Sn 5s. A shell may have gaps between its marks, so its centre is a mean and needn't be a level. Weight in a distant band can pull a mark far out, and the centre too.", "The shares of the highest filled and the lowest empty state are means over any states that are degenerate with them. Those within 0.3 eV can differ, since a flatter band nearby can outweigh that state.", "The rest of the states lies in shells that aren't named, such as most elements' outer s, or in no orbital, as between the atoms. Most metals' empty p shells aren't projected on, so their neighbours' counts and shares take in part of that weight.", "The empty d shell of Ca is projected on for the shares, and not for the counts.", "The d shell of Ca is wide enough to take in part of the neighbours' states, so its weight in the filled states can be too high.", "These states are calculated without spin–orbit coupling, which would split Pt 5d and Sn 5p.", "The remaining notes are on the crystal's structure and ground state.", "In our tests on compounds of Rh, Ir, Pd, Pt or Au with oxygen or a halogen, the gap in r²SCAN was typically 30 to 50% narrower than HSE06's, which may itself be too wide."], "structure": {"cell": {"a": 5.456, "b": 5.64, "c": 9.451, "beta": 124.56}, "sites": [["Ca", "4e", 0.2319, 0.0589, 0.7487], ["Pt", "2a", 0, 0, 0], ["Sn", "2d", 0.5, 0, 0.5], ["O", "4e", 0.1398, 0.2014, 0.4462], ["O", "4e", 0.245, 0.6999, 0.4441], ["O", "4e", 0.3537, 0.0382, 0.2471]], "relaxed_in": "r²SCAN", "starting_structure": "a calculated one from the Alexandria database"}, "values": {"filled_shells": {"Pt 5d": {"electrons_per_atom": 7.6, "centre_eV": -3.74, "lower_mark_eV": -6.4, "upper_mark_eV": -0.5}, "Sn 5s": {"electrons_per_atom": 0.6, "centre_eV": -7.57, "lower_mark_eV": -8.3, "upper_mark_eV": -3.2}, "Sn 5p": {"electrons_per_atom": 0.9, "centre_eV": -5.01, "lower_mark_eV": -6.6, "upper_mark_eV": -2.1}, "O 2p": {"electrons_per_atom": 5.1, "centre_eV": -3.13, "lower_mark_eV": -6.1, "upper_mark_eV": -1.2}}, "shares_within_0.3_eV_of_the_valence_band_top_percent": {"O 2p": 59, "Pt 5d": 37, "Ca 3d": 2, "the rest": 2}, "shares_within_0.3_eV_of_the_conduction_band_bottom_percent": {"Pt 5d": 40, "O 2p": 35, "Sn 5s": 10, "Ca 3d": 2, "Sn 5p": 1, "the rest": 12}, "shares_of_the_highest_filled_state_percent": {"O 2p": 61, "Pt 5d": 36, "Ca 3d": 1, "the rest": 1}, "shares_of_the_lowest_empty_state_percent": {"Pt 5d": 39, "O 2p": 37, "Sn 5s": 10, "Ca 3d": 2, "the rest": 11}}, "ground_state": {"method": "r²SCAN", "program": "our DFT code", "energy_above_hull_meV_per_atom": 37, "magnetic_order": "none"}, "run_times": {"this_property": ["Our DFT code, r²SCAN single point with density of states, 2 runs (20 atoms, 100 k-points, 700-point k-mesh for the density of states): 22 to 38 s each on 16 vCPUs (AMD EPYC).", "Of these, the runs added for the analysis of the shells (methods run: r²SCAN) used 10 vCPU-minutes.", "Of these, the runs added for the analysis of the band edges (methods run: r²SCAN) used 5.9 vCPU-minutes.", "A calculation may also rest on runs that weren't added for it."]}}